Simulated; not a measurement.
{"material": "Fm-3m InTe(111) on R-3m PdCoO₂(0001)", "family": "joints between two conductors", "design": {"substrate": "PdCoO2", "film": "InTe", "fit": 1}, "method": "One abrupt interface between two stoichiometric slabs in vacuum, at 0 K, with the film strained to the substrate. Indices are on the axes of each space group's standard setting. Each crystal was relaxed beforehand in r²SCAN+rVV10 in VASP. The learned potential PET-MAD ranked its faces and endings, and with D3 chose the arrangement, and but for magnetic metals and some other magnets set the film's thinning and inner displacements and each slab's far face, which DFT holds as they are. r²SCAN+rVV10 in our DFT code (PAW, 480 eV, dipole correction) relaxed up to 6 Å on each side of the interface, and the same atoms of each slab alone, for up to three pairs of endings. The values are those of the pair with the highest work of separation less the cost of its two cuts, which is the potential's less what the bare slabs gain in DFT.", "check_against_measurements": {"summary": "The works were compared with published values for 30 pairs. The 6 pairs of solid elements, whose values rest on estimated surface energies, were 0.27 J/m² off (root mean square), but the 24 of a metal on a carbide, nitride or boride, mostly measured as liquid drops and then raised by 28% (the median by which the solid metals' calculated surface energies exceed their liquids' measured surface tensions), were 1.3 J/m² too high on average, and their differences hardly beat predicting none (1.15 against 1.26 J/m²). The work functions of 41 faces, nearly all of elements, were 0.31 eV off, and 0.11 eV too low on average. Works between other compounds, and the distance, are unchecked. About a fifth of the library was added after this comparison: most of its magnets, ordered alloys and semimetals, every crystal of over 24 atoms, and those with Pr, Nd or a noble gas.", "properties": {"work of separation": {"bar": "missed, with an error in a change of 1.18 J/m², against a bar of 0.45 and 1.44 for predicting no change", "least_change_taken_as_resolved": "1.45 J/m²"}, "contact potential": {"bar": "missed, with an error in a change of 0.41 eV, against a bar of 0.30 and 0.82 for predicting no change", "least_change_taken_as_resolved": "0.45 eV"}}}, "warnings": ["Nothing tests how far the two crystals would react in time, or whether this interface could be grown. Other faces, endings or oxygen contents can give very different values."], "substrate": {"formula": "PdCoO2", "space_group": "R-3m", "lattice_lengths_A": [2.817, 2.817, 17.74], "face": "(0001)", "cells_in_the_ending": 1, "outer_planes_before_relaxing": "Pd, O at 2.0 Å, Co at 3.0 Å", "on_the_relaxed_bare_face": "each element's outermost atom lies at a depth of 0.0 Å for Pd, 2.0 Å for O and 3.0 Å for Co", "bare_work_function_eV": 4.52}, "film": {"formula": "InTe", "space_group": "Fm-3m", "lattice_lengths_A": [6.197, 6.197, 6.197], "face": "(111)", "cells_in_the_ending": 1, "outer_planes_before_relaxing": "In, Te at 1.8 Å", "on_the_relaxed_bare_face": "each element's outermost atom lies at a depth of 0.0 Å for In and 1.9 Å for Te", "note": "The lattice lengths are the unstrained crystal's, and the bare levels the strained film's.", "bare_work_function_eV": 4.11}, "fit": "3 cells of InTe(111) on 7 of PdCoO₂(0001), with [1-21] along [41-50], in 48.1 Å² and 80 atoms; the film is strained by −1.8% and −1.8% in the plane and +2.2% along its normal", "values": {"work_of_separation_J_per_m2": 2.74, "shortest_distance_across_A": 2.52, "contact_potential_eV": -0.42}, "standard_errors": {"work_of_separation_J_per_m2": 0.04, "contact_potential_eV": 1.68, "shortest_distance_across_A": 0.22}, "definitions": {"work_of_separation_J_per_m2": "The energy to part the interface into two relaxed slabs, with the film still strained.", "shortest_distance_across_A": "The shortest distance between an atom of the substrate and one of the film.", "contact_potential_eV": "The film's work function less the substrate's, on the bare faces that join.", "standard_errors": "Rough allowances for tied endings, a field in a slab, charge in r²SCAN's bands or a semimetal's gap on the k-mesh. They aren't statistical, and leave out the method's own error."}, "search": ["the learned potential PET-MAD, with D3's dispersion, relaxed 64 placings of 4 pairs of endings, and has a work of separation of 2.49 J/m² for this one", "PdCoO₂ ends, before relaxing and in one cell of its face, in Pd, O at 2.0 Å, Co at 3.0 Å", "InTe ends, before relaxing and in one cell of its face, in In, Te at 1.8 Å"], "other_endings": ["in the same DFT with PdCoO₂ ending in O, Co at 1.0 Å, O at 1.9 Å, which ranks 0.05 J/m² behind: contact potential −3.78 eV and work of separation 2.67 J/m², with a bare work function of 7.89 eV for PdCoO₂ and In–O nearest across (its joined cell's furthest atom, of In, moved 0.35 Å)", "in the same DFT with InTe ending in Te, In at 1.8 Å, which ranks 0.16 J/m² behind: contact potential +0.44 eV and work of separation 2.60 J/m², with a bare work function of 4.97 eV for InTe and Te–Pd nearest across (its joined cell's furthest atom, of Te, moved 0.28 Å)", "another pair of endings ties with the first, in this ranking or in the potential's alone, so its values could have come first"], "bonding": "shortest distance across 2.52 Å (In–Pd, the film's atom first); contacts within 1.17 times their covalent radii and 0.7 Å of both atoms' shortest: In–Pd 18.7 per nm² at 2.52–2.81 Å", "structure": {"cell_A": [[-1.409, 7.319, 0.0], [-5.634, -4.879, 0.0], [0.0, 0.0, 38.4]], "symbols": "O Co O Pd O Co O Pd O Co O Pd O Co O Pd O Co O Pd O Co O Pd O Co O Pd O Co O Pd O Co O Pd O Co O Pd O Co O Pd O Co O Pd O Co O Pd O Co O Pd Te In Te In Te In Te In Te In Te In Te In Te In Te In Te In Te In Te In", "substrate_atoms": 56, "positions_from_the_learned_potential_A": [[-2.82, -1.62, 6.94], [-4.23, -0.81, 7.8], [-5.63, 0.01, 8.79], [-5.63, 0.0, 10.75], [-5.63, 0.01, 12.73], [-2.82, -1.63, 13.71], [-4.24, -0.82, 14.62], [-4.24, -0.84, 16.72], [-4.22, 0.82, 6.94], [-5.63, 1.63, 7.8], [-5.63, -4.87, 8.79], [-5.63, -4.88, 10.75], [-5.63, -4.87, 12.75], [-4.22, 0.81, 13.7], [-5.63, 1.61, 14.64], [-5.64, 1.62, 16.78], [-1.41, 0.82, 6.94], [-2.82, 1.63, 7.8], [-4.22, 2.45, 8.79], [-4.22, 2.44, 10.75], [-4.23, 2.44, 12.75], [-1.41, 0.82, 13.71], [-2.82, 1.63, 14.65], [-2.81, 1.62, 16.87], [-2.82, 3.26, 6.94], [-4.23, 4.07, 7.8], [-4.22, -2.43, 8.79], [-4.22, -2.44, 10.75], [-4.22, -2.45, 12.74], [-2.82, 3.25, 13.71], [-4.23, 4.07, 14.67], [-4.22, 4.06, 16.93], [-5.63, 3.26, 6.94], [-5.63, -3.25, 7.8], [-1.41, 2.45, 8.79], [-1.41, 2.44, 10.75], [-1.42, 2.43, 12.74], [-5.63, 3.26, 13.71], [-5.64, -3.24, 14.64], [-5.66, -3.25, 16.77], [-5.63, -1.62, 6.94], [-1.41, 4.07, 7.8], [-2.82, 4.89, 8.79], [-2.81, 4.88, 10.75], [-2.82, 4.88, 12.74], [-5.64, -1.63, 13.67], [-1.39, 4.07, 14.61], [-1.38, 4.08, 16.68], [-1.41, 5.7, 6.94], [-1.41, -0.81, 7.8], [-2.82, 0.01, 8.79], [-2.81, 0.0, 10.75], [-2.81, -0.0, 12.75], [-1.41, 5.7, 13.69], [-1.4, -0.82, 14.65], [-1.4, -0.82, 16.8], [-2.43, 6.15, 31.46], [-3.37, -0.36, 30.04], [-4.32, 4.53, 27.93], [-2.44, 6.15, 26.24], [-3.38, -0.36, 24.41], [-4.34, 4.63, 22.52], [-2.38, 6.14, 20.65], [-3.12, -0.13, 18.9], [-3.84, 2.09, 31.46], [-6.19, 2.9, 30.04], [-5.73, 0.46, 27.93], [-3.85, 2.08, 26.24], [-6.2, 2.9, 24.41], [-5.78, 0.4, 22.63], [-3.89, 2.05, 20.92], [-5.93, 3.09, 18.9], [-5.25, -1.98, 31.46], [-1.96, 3.71, 30.04], [-1.51, 1.27, 27.93], [-5.26, -1.98, 26.24], [-1.97, 3.71, 24.41], [-1.39, 1.27, 22.52], [-5.27, -1.92, 20.65], [-2.36, 3.48, 18.9]], "relaxed_positions_A": [[-2.82, -1.62, 6.94], [-4.23, -0.81, 7.8], [-5.63, 0.01, 8.79], [-5.63, 0.0, 10.75], [-5.63, 0.01, 12.73], [-2.81, -1.63, 13.72], [-4.23, -0.82, 14.65], [-4.21, -0.83, 16.75], [-4.22, 0.82, 6.94], [-5.63, 1.63, 7.8], [-5.63, -4.87, 8.79], [-5.63, -4.88, 10.75], [-5.63, -4.87, 12.75], [-4.22, 0.81, 13.7], [-5.63, 1.62, 14.66], [-5.62, 1.61, 16.79], [-1.41, 0.82, 6.94], [-2.82, 1.63, 7.8], [-4.22, 2.45, 8.79], [-4.22, 2.44, 10.75], [-4.22, 2.44, 12.75], [-1.41, 0.82, 13.72], [-2.82, 1.63, 14.67], [-2.78, 1.63, 16.86], [-2.82, 3.26, 6.94], [-4.23, 4.07, 7.8], [-4.22, -2.43, 8.79], [-4.22, -2.44, 10.75], [-4.21, -2.44, 12.74], [-2.82, 3.25, 13.71], [-4.22, 4.07, 14.69], [-4.21, 4.05, 16.91], [-5.63, 3.26, 6.94], [-5.63, -3.25, 7.8], [-1.41, 2.45, 8.79], [-1.41, 2.44, 10.75], [-1.41, 2.43, 12.74], [-5.62, 3.26, 13.72], [-5.63, -3.24, 14.65], [-5.65, -3.26, 16.78], [-5.63, -1.62, 6.94], [-1.41, 4.07, 7.8], [-2.82, 4.89, 8.79], [-2.81, 4.88, 10.75], [-2.82, 4.88, 12.75], [-5.63, -1.63, 13.68], [-1.39, 4.07, 14.63], [-1.34, 4.08, 16.72], [-1.41, 5.7, 6.94], [-1.41, -0.81, 7.8], [-2.82, 0.01, 8.79], [-2.81, 0.0, 10.75], [-2.81, -0.0, 12.75], [-1.4, 5.7, 13.7], [-1.4, -0.82, 14.67], [-1.38, -0.83, 16.81], [-2.49, 6.14, 31.54], [-3.43, -0.36, 30.12], [-4.38, 4.52, 28.01], [-2.5, 6.14, 26.32], [-3.44, -0.36, 24.49], [-4.39, 4.62, 22.6], [-2.45, 6.14, 20.79], [-3.09, -0.05, 18.9], [-3.9, 2.08, 31.54], [-6.24, 2.89, 30.12], [-5.79, 0.45, 28.01], [-3.91, 2.08, 26.32], [-6.25, 2.89, 24.49], [-5.82, 0.38, 22.67], [-3.91, 2.05, 21.04], [-5.89, 3.11, 18.9], [-5.3, -1.99, 31.54], [-2.02, 3.7, 30.12], [-1.56, 1.27, 28.01], [-5.31, -1.99, 26.32], [-2.03, 3.7, 24.49], [-1.44, 1.26, 22.6], [-5.31, -1.97, 20.79], [-2.44, 3.48, 18.9]], "largest_force_eV_per_A": 0.014}, "run_times": ["structure search with the learned potential PET-MAD and D3 (80 atoms): 177 s on 16 vCPUs (AMD EPYC).", "r²SCAN+rVV10 relaxation of a slab in our DFT code, 7 runs (24 to 80 atoms): 103 to 869 s each on 16 vCPUs (Intel Xeon).", "r²SCAN+rVV10 single point of a slab in our DFT code, 7 runs (24 to 80 atoms): 76 to 635 s each on 16 vCPUs (Intel Xeon)."]}